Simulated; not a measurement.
{"formula": "InSiSe3", "space_group": "P-31m", "property": "point defect", "of": {"defect": "Br on Se's site"}, "method": {"name": "r²SCAN+rVV10 supercell at one k-point, searched from several starting structures in PBEsol, corrected for its size, and set against HSE06's band edges", "program": "VASP 6.6.1, with our DFT code for the band edges and the permittivity, and pydefect 0.10.1 for the correction", "known_error": "Twenty donors' levels were 0.15 eV from measured ones on average, but the seven deeper than 0.1 eV were 0.4 off and the worst 1.4; formation energies were 0.5 eV off for Schottky and Frenkel pairs, nearly all in halides, and a like calculation of neutral oxygen vacancies was 0.8 eV off."}, "notes": ["Charges from +1 to −1 were calculated, in a supercell of 60 atoms whose images lie 11.3 Å apart. There, at one mean-value k-point, away from Γ, VASP relaxed ten defect structures with PBEsol, and then, with r²SCAN+rVV10, the best at each charge that the defect held. A relaxation stops, often at its first step in the second functional, once it is predicted to gain under 4 meV more in the first or 8 meV in the second, and that gain is counted. One that runs out of steps may have up to 50 meV left. The size correction (after Kumagai and Oba) uses a static permittivity of 6.4 to 16.7 by axis.", "Only the nearest neighbours are listed, so longer bonds may be left out.", "The remaining notes are on the crystal's structure and ground state.", "The gap in r²SCAN+rVV10 is typically 20 to 30% too narrow, by our tests."], "caution": "Some of these results are doubtful; see the notes after them.", "values": {"host_band_gap_eV": 1.64, "stable_charges": [1, 0], "further_charges_may_be_stable": true, "transition_levels": [{"charges": "+1/0", "above_valence_band_eV": null, "below_conduction_band_eV": null}], "formation_energy_with_fermi_level_at_valence_band_top_eV": {"+1": -0.63, "0": null, "-1": 2.92}, "formation_energy_with_fermi_level_in_mid_gap_eV": 0.19, "growth_for_these_energies": {"favours_the_defect": "most", "chemical_potentials_from_elements_at_0_K_eV": {"Br": -1.11, "Se": -0.8}, "in_equilibrium_with": ["elemental Si", "solid InBr₃ from the Materials Project"]}, "unpaired_electrons": {"+1": 0, "0": 1}}, "structure": {"cell": {"a": 6.519, "c": 6.788}, "sites": [["In", "2c", "1/3", "2/3", 0], ["Si", "2e", 0, 0, 0.1677], ["Se", "6k", 0.3362, 0, 0.2608]], "relaxed_in": "r²SCAN+rVV10", "starting_structure": "a calculated one, made by putting other elements into a structure from the Materials Project or the Crystallography Open Database and relaxing it with the learned potential PET-OMat"}, "ground_state": {"method": "r²SCAN+rVV10", "program": "our DFT code", "energy_above_hull_meV_per_atom": 0, "magnetic_order": "none"}, "notes_on_the_results": {"notes": ["Aligned by the mean electrostatic potential, HSE06's valence-band top lies 0.25 eV below r²SCAN+rVV10's, and its conduction-band bottom 0.14 eV above r²SCAN+rVV10's, whose gap is 1.25 eV with the supercell's settings. Unless it is said below, a deep level stays put while those edges move, so its depth changes by that edge's shift.", "It isn't known whether the defect can turn negative.", "At a charge of +1, it has 1 Si at 2.29 Å, where Se had 1 Si at 2.28 Å. At a charge of 0 the defect has the localised electron. 36% of its orbital is on one In, with 33% in all on four Se nearby. The In's 5 bonds to Se, of 2.69 to 2.81 Å, lengthen by between 0.08 and 0.14 Å, and its bond to Br, of 3.19 Å, lengthens by 0.05 Å.", "At a charge of −1 it or the atoms near it can rearrange, but the best such structure that was found misses being stable by 0.33 eV where it comes nearest: it has 1 Si at 2.26 Å, where Se had 1 Si at 2.28 Å, and lies 0.7 Å off the site.", "At a charge of −1 the extra electrons spread widely from each of the search's usual starting structures that settled in PBEsol, whose conduction band lies too low. So four distorted starting structures were relaxed again at a k-point where that band lies 0.39 eV higher. The lowest structure that kept those electrons localised was relaxed in r²SCAN+rVV10 at the usual k-point, and kept them there too.", "These further numbers aren't settled. The distortion that traps the electron costs 0.38 eV, so that its light would peak at 1.20 eV.", "At a charge of 0 the electron is loosely trapped. In our tests such ones came out up to 1.1 eV deeper than in HSE06, so that charge's energy and levels aren't settled.", "These numbers aren't settled, and are only for information. With the Fermi level at the valence-band top, the formation energy came out at 0.95 eV at a charge of 0. A localised carrier's energy is from an orbital of the distorted cell without it, and moves with its band edge from r²SCAN to HSE06. Counted from the valence-band top, the runs put the level (+1/0) at 1.58 eV.", "Br₂ is taken as no richer than at 1000 K and 1 bar, and all else is at 0 K. With the Fermi level less than 0.63 eV above the valence-band top its energy is below zero, so it would form until it had pushed the Fermi level back."]}, "run_times": {"this_property": ["Our DFT code, r²SCAN single point, 2 runs (10 atoms): 7 s (4×4×4 k-mesh) and 15 s (192 k-points) on 4 vCPUs (Intel Xeon).", "Our DFT code, r²SCAN single point with band energies, 4 runs (10 atoms): from 7 s (4×4×4 k-mesh, bands at 15 k-points) to 13 s (4×4×4 k-mesh, bands at 55 k-points) on 4 vCPUs, summing to 40 s.", "Our DFT code, HSE06 single point with band energies (10 atoms, 4×4×4 k-mesh, bands at 3 k-points): 64 s on 16 vCPUs (AMD EPYC).", "Our DFT code, r²SCAN DFPT Γ-point phonons, permittivity and Born charges with their ground state (10 atoms, 4×4×4 k-mesh, 6×6×6 k-mesh for the density and further k-points of its own for the field's response): 80 s on 16 vCPUs (AMD EPYC).", "pydefect, finite-size charge corrections, 22 runs: 2 to 4 s each on 4 vCPUs (AMD EPYC), summing to 73 s.", "Its runs, timed or not, include those on the perfect crystal, and any on an element, but not those behind its hull of competing phases."]}}